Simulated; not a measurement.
{"formula": "Hf3MoZn2", "space_group": "Cmmm", "property": "relaxed structure and formation energy", "method": {"name": "r²SCAN", "program": "dft", "known_error": "On alloys and other crystals with few anions or none in our tests, it missed measured formation enthalpies by 0.05 eV per atom and volumes by 1.5% on average. Its competing phases and elements may have used any of our builds. Put on one zero, their energies agreed within 0.13 meV per atom in nine of ten, but about one magnetic run in fifty ended in another state."}, "notes": ["A learned potential took the relaxation's first steps, and DFT finished it. No distortion of lower symmetry was looked for, except any that an order of spins or orbitals brings, so the crystal may be unstable against one.", "The values with spin–orbit coupling rest on a further run, with no atom moved. All the others leave it out.", "The hull is built from a list of measured and predicted phases of these elements, in the same method. Most of those were relaxed by a learned potential and then loosely by DFT, which in a few left the potential's cell as it was.", "In our tests the cohesive energies of 22 transition metals missed by 0.4 eV per atom on average, and a compound carries its elements' errors in proportion.", "The states at the Fermi level are averaged over about 0.1 eV.", "A label such as Hf1 counts that element's sites, in the structure's order.", "The formation energy is relative to hcp Hf, bcc Mo and hcp Zn.", "Our list of phases has no other structure of this formula, so none was compared."], "values": {"formation_energy_eV_per_atom": -0.22, "energy_above_hull_meV_per_atom": 5, "cohesive_energy_eV_per_atom": 4.83, "band_gap_eV": 0.0, "states_at_fermi_level_per_eV_per_atom": 0.76, "unenhanced_sommerfeld_coefficient_mJ_per_K2_per_mol_of_atoms": 1.79, "density_g_per_cm3": 11.69, "volume_Å3_per_atom": 18.05, "magnetic_order": "none", "formation_energy_with_spin_orbit_eV_per_atom": -0.223, "band_gap_with_spin_orbit_eV": 0.0, "states_at_fermi_level_with_spin_orbit_per_eV_per_atom": 0.74, "dimensions_of_bonding": 3, "is_polar": false, "nearest_neighbours_Å": {"Hf–Mo": 2.81, "Hf–Zn": 2.85}, "neighbours": {"Hf1": "2 Mo at 2.81 Å, 6 Zn (2 at 2.85 and 4 at 2.87 Å) and 6 Hf (1 at 3.22, 1 at 3.30 and 4 at 3.34 Å)", "Hf2": "3 Mo (2 at 2.83 and 1 at 2.87 Å), 5 Zn at 2.86 to 2.92 Å and 6 Hf at 3.17 to 3.36 Å", "Mo": "8 Hf (2 at 2.81, 4 at 2.83 and 2 at 2.87 Å) and 4 Zn (2 at 3.26 and 2 at 3.28 Å)", "Zn1": "8 Hf (4 at 2.85 and 4 at 2.86 Å), 2 Zn at 3.26 Å and 4 Mo at 3.28 Å", "Zn2": "8 Hf (4 at 2.87 and 4 at 2.92 Å) and 6 Zn (2 at 3.26 and 4 at 3.32 Å)", "Zn3": "8 Hf (2 at 2.87, 2 at 2.88 and 4 at 2.89 Å), 2 Mo at 3.26 Å and 4 Zn (2 at 3.32 and 2 at 3.33 Å)"}, "shortest_distances_of_other_pairs_Å": {"Mo–Mo": 3.41}, "lowest_mixture_of_other_formulas": [{"formula": "Hf6MoZn5", "space_group": "Cmmm", "share_of_atoms": 0.667, "formation_energy_eV_per_atom": -0.244, "structure_is_from": "Alexandria"}, {"formula": "Hf2Zn", "space_group": "I4/mmm", "share_of_atoms": 0.167, "formation_energy_eV_per_atom": -0.202, "structure_is_from": "the Materials Project"}, {"formula": "HfMo2", "space_group": "Fd-3m", "share_of_atoms": 0.167, "formation_energy_eV_per_atom": -0.166, "structure_is_from": "the Materials Project"}], "energy_above_that_mixture_meV_per_atom": 5}, "structure": {"cell": {"a": 4.693, "b": 14.14, "c": 6.526}, "sites": [["Hf", "4k", 0, 0, 0.2469], ["Hf", "8n", 0, 0.3315, 0.2426], ["Mo", "4i", 0, 0.1626, 0], ["Zn", "2b", 0.5, 0, 0], ["Zn", "2c", 0.5, 0, 0.5], ["Zn", "4j", 0, 0.1663, 0.5]], "relaxed_in": "r²SCAN", "before_relaxation": {"source": "a calculated one from the Alexandria database", "space_group": "Cmmm", "cell": {"a": 4.713, "b": 14.202, "c": 6.574}, "sites": [["Hf", "4k", 0, 0, 0.2468], ["Hf", "8n", 0, 0.3314, 0.2418], ["Mo", "4i", 0, 0.1624, 0], ["Zn", "2b", 0.5, 0, 0], ["Zn", "2c", 0.5, 0, 0.5], ["Zn", "4j", 0, 0.1664, 0.5]]}}, "notes_on_the_results": {"notes": ["The relaxed crystal is itself among the listed phases, one from Alexandria.", "No lower state came from starting with parallel or opposed spins."]}, "run_times": {"relaxation_and_ground_state": ["The learned potential PET-MAD, first guess at the structure, which DFT may not use (12 atoms): 15 s on 4 vCPUs (AMD EPYC).", "r²SCAN single point, 10 runs (12 atoms): from 7 s (144 k-points, light settings) to 55 s (144 k-points, spin-polarised, light settings) on 4 vCPUs, summing to 5.5 min.", "r²SCAN single point, 2 runs (24 atoms, 80 k-points, spin-polarised, light settings): 14 to 24 s each on 16 vCPUs (AMD EPYC).", "r²SCAN relaxation (12 atoms, 200 k-points, 5 steps): 14 s on 16 vCPUs (AMD EPYC).", "r²SCAN single point with band energies (12 atoms, 192 k-points, bands at 188 k-points): 25 s on 16 vCPUs (Intel Xeon).", "r²SCAN single point with density of states (12 atoms, 96 k-points, 768-point k-mesh for the density of states): 19 s on 4 vCPUs (AMD EPYC 9R45).", "r²SCAN+SOC single point with density of states (12 atoms, 96 k-points, 768-point k-mesh for the density of states): 93 s on 4 vCPUs (AMD EPYC 9R45).", "Together these used 51 vCPU-minutes."]}}